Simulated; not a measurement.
{"formula": "MnCrO4", "space_group": "P2_1/c", "property": "orbital make-up of the electronic states", "method": {"name": "r²SCAN+U (U = 1.7 eV on Mn and 1 eV on Cr), with Löwdin's projections of the states", "program": "our DFT code", "known_error": "In our tests on eleven compounds of Cr to Ni, VASP's U, which acts on other orbitals than our DFT code's, gave the d states 1 to 9 points more of the valence edge, in one made the lowest empty state another band's, and moved the d states' centre up by up to 0.4 eV and the anion's p down by up to 0.6 in the five where those were compared, while another choice of orbitals often changes a share by 10 to 60% of itself."}, "notes": ["Our DFT code projects the states on free atoms' orbitals, made orthogonal by Löwdin's method, and our own script averages over energy, so counts and shares are approximate.", "A shell's centre is the mean energy of the middle 80% of its filled states, over all its element's atoms, and its marks are the means around their 10% and 90% points. Its count includes its share of the bonds, so a formally empty shell has one too.", "What a shell has below the lowest energy that is counted, as in the 2s bands of N, O and F, is left out, so its count can be short.", "Energies are from the valence-band top, and states are counted down to −12 eV. A shell may have gaps between its marks, so its centre is a mean and needn't be a level. Weight in a distant band can pull a mark far out, and the centre too.", "The U lowers the filled states of the shell that it acts on and raises the empty ones, so these figures depend on its size.", "The shares of the highest filled and the lowest empty state are means over any states that are degenerate with them. Those within 0.3 eV can differ, since a flatter band nearby can outweigh that state.", "The rest of the states lies in shells that aren't named, such as most elements' outer s, or in no orbital, as between the atoms. Most metals' empty p shells aren't projected on, so their neighbours' counts and shares take in part of that weight.", "The remaining notes are on the crystal's structure and ground state.", "In our tests on oxides of divalent Mn or Ni, the gap in r²SCAN with a U was mostly too narrow, by up to 1.8 eV.", "r²SCAN+U can choose the wrong magnetic order, or give one to a crystal that really has none."], "caution": "The crystal's structure or ground state is in some doubt; see the notes after the results.", "structure": {"cell": {"a": 5.475, "b": 8.28, "c": 8.088, "beta": 124.88}, "sites": [["Mn", "4e", 0.1542, 0.0566, 0.3812], ["Cr", "4e", 0.3525, 0.6867, 0.6193], ["O", "4e", 0.1466, 0.6448, 0.0605], ["O", "4e", 0.185, 0.5658, 0.4272], ["O", "4e", 0.3231, 0.2365, 0.8272], ["O", "4e", 0.4041, 0.5956, 0.8222]], "relaxed_in": "r²SCAN+U (U = 1.7 eV on Mn and 1 eV on Cr)", "starting_structure": "a calculated one from the Alexandria database"}, "values": {"filled_shells": {"Mn 3d": {"electrons_per_atom": 5.1, "centre_eV": -2.44, "lower_mark_eV": -5.2, "upper_mark_eV": -0.4}, "Cr 3d": {"electrons_per_atom": 3.9, "centre_eV": -4.77, "lower_mark_eV": -5.8, "upper_mark_eV": -2.3}, "O 2p": {"electrons_per_atom": 4.8, "centre_eV": -3.55, "lower_mark_eV": -5.6, "upper_mark_eV": -1.3}}, "shares_within_0.3_eV_of_the_valence_band_top_percent": {"Mn 3d": 47, "O 2p": 40, "Cr 3d": 9, "the rest": 4}, "shares_within_0.3_eV_of_the_conduction_band_bottom_percent": {"Cr 3d": 55, "O 2p": 35, "Mn 3d": 4, "the rest": 7}, "shares_of_the_highest_filled_state_percent": {"Mn 3d": 44, "O 2p": 43, "Cr 3d": 10, "the rest": 3}, "shares_of_the_lowest_empty_state_percent": {"Cr 3d": 56, "O 2p": 34, "Mn 3d": 2, "the rest": 8}}, "ground_state": {"method": "r²SCAN+U", "program": "our DFT code", "energy_above_hull_meV_per_atom": 88, "magnetic_order": "antiferromagnetic"}, "notes_on_the_results": {"notes": ["The remaining notes are on the crystal's structure and ground state.", "Another structure of this formula, one built by analogy with a form of MnMoO₄, in space group P2/c, lies 42 meV per atom below the crystal.", "Another structure of this formula, a measured one (COD 4336422) in space group Cmcm, lies 20 meV per atom below the crystal."]}, "run_times": {"this_property": ["Our DFT code, r²SCAN+U single point with density of states (48 atoms, 36 k-points, 324-point k-mesh for the density of states, spin-polarised): 18 min on 16 vCPUs (Intel Xeon)."]}}